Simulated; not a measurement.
{"formula": "HfO2", "crystal": "monoclinic HfO2", "space_group": "P2_1/c", "property": "the lattice thermal conductivity of a pure crystal", "method": {"programs": "VASP 6.6.1 for the forces, phono3py 4.13 for three-phonon scattering and the Boltzmann equation, FourPhonon 1.3 for four-phonon scattering, and our own scripts for the sum over the three lowest branches, isotope scattering (by Tamura's formula), relaxations and force constants", "steps": ["The pure crystal was relaxed in each method, at 0 K and with no thermal expansion. HSE06's was relaxed in r²SCAN with the hybrid's change in the forces and stress added, as found in a supercell of 72 atoms.", "Its harmonic force constants come from moving each atom by ±0.02 Å, in r²SCAN in a supercell of 144 atoms. HSE06's and PBEsol's are those, plus the method's own difference from r²SCAN in 72 atoms. Each supercell has one k-point, away from Γ, and a cutoff of 420 eV. The dipoles' long-range part has VASP's Born charges in PBEsol, and the electronic permittivity in r²SCAN from our DFT code. It's multiplied by 1.03 in HSE06 and 0.92 in PBEsol, as fitted to their distant force constants.", "Its third- and fourth-order constants were fitted to the forces in small, randomly shaken supercells, in r²SCAN and in PBEsol. HSE06 has no fit of its own. It takes r²SCAN's, with the third order multiplied by 1.02, the ratio of the two methods' cubic forces in one shaken supercell.", "The conductivity is the lattice's alone, with three-phonon, four-phonon and natural isotope scattering, and is a mean over directions unless one is named. Relaxation times were summed over a mesh of 2,197 wavevectors, except in the three lowest branches, which our own script summed over 6,000 distinct ones that crowd towards Γ. There the three- and four-phonon rates are interpolated, with the three-phonon ones near Γ calculated on meshes two and four times as fine. For longer waves than were calculated, both are taken to fall as the square of the frequency. What the full solution of the Boltzmann equation adds to the relaxation times' result was taken from a mesh of 125 wavevectors, and the tunnelling between branches was added."], "known_error": "Against measurements on 12 pure diamond, zincblende and wurtzite crystals at 300 K, the conductivity is typically off by 6% in r²SCAN, 7% in HSE06 and 8% in PBEsol, and ten are within 20% in every method. CdTe and ZnTe are 22 to 64% too high, though those samples conduct about a quarter less than handbooks give. No oxide, and no other structure, was among them. "}, "results": {"r²SCAN": {"mean_conductivity_W_per_m_K": {"200 K": 21.7, "300 K": 13.1, "400 K": 9.51, "600 K": 6.32}, "at_300_K_W_per_m_K": {"along a": 13.1, "along b": 14.9, "across a and b": 11.2, "with no isotope scattering": 13.1, "with boundaries that limit free paths to 20 nm": 5.41, "with boundaries that limit free paths to 100 nm": 8.42, "with boundaries that limit free paths to 1000 nm": 11.4}, "below_which_10_50_and_90_percent_of_the_heat_is_carried_by_relaxation_times_at_300_K": {"frequency_THz": [0.51, 2.3, 7.0], "free_path_nm": [3.2, 41]}, "highest_phonon_THz": 24.4, "the_three_speeds_of_sound_averaged_over_directions_km_per_s": [2.95, 3.51, 6.1]}, "HSE06": {"mean_conductivity_W_per_m_K": {"200 K": 21.7, "300 K": 13.0, "400 K": 9.49, "600 K": 6.31}, "at_300_K_W_per_m_K": {"along a": 13.2, "along b": 14.6, "across a and b": 11.4, "with no isotope scattering": 13.1, "with boundaries that limit free paths to 20 nm": 5.4, "with boundaries that limit free paths to 100 nm": 8.4, "with boundaries that limit free paths to 1000 nm": 11.3}, "below_which_10_50_and_90_percent_of_the_heat_is_carried_by_relaxation_times_at_300_K": {"frequency_THz": [0.51, 2.3, 7.1], "free_path_nm": [3.1, 41]}, "highest_phonon_THz": 24.6, "the_three_speeds_of_sound_averaged_over_directions_km_per_s": [2.99, 3.53, 6.15]}, "PBEsol": {"mean_conductivity_W_per_m_K": {"200 K": 22.2, "300 K": 13.2, "400 K": 9.56, "600 K": 6.33}, "at_300_K_W_per_m_K": {"along a": 13.0, "along b": 15.4, "across a and b": 11.3, "with no isotope scattering": 13.3, "with boundaries that limit free paths to 20 nm": 5.37, "with boundaries that limit free paths to 100 nm": 8.44, "with boundaries that limit free paths to 1000 nm": 11.4}, "below_which_10_50_and_90_percent_of_the_heat_is_carried_by_relaxation_times_at_300_K": {"frequency_THz": [0.48, 2.3, 6.6], "free_path_nm": [3.6, 42]}, "highest_phonon_THz": 24.0, "the_three_speeds_of_sound_averaged_over_directions_km_per_s": [2.89, 3.47, 5.99]}}, "structure": {"cell_in_Å": {"r²SCAN": {"a": 5.09, "b": 5.158, "c": 5.266, "β": 99.473}, "HSE06": {"a": 5.091, "b": 5.147, "c": 5.263, "β": 99.523}, "PBEsol": {"a": 5.075, "b": 5.156, "c": 5.243, "β": 99.625}}, "sites_in_r²SCAN": [["Hf", "4e", 0.2237, 0.0417, 0.2922], ["O", "4e", 0.0523, 0.7422, 0.5209], ["O", "4e", 0.4295, 0.1655, 0.6568]], "starting_structure": "a measured one from the Crystallography Open Database"}, "notes": ["One of the pure crystal's shear moduli can be found from its long waves in two ways, which elasticity requires to agree. As speeds of sound, they differ by 9% in r²SCAN, probably from errors in the supercell's most distant force constants. ", "The fit of r²SCAN's third-order constants leaves 9.4% of the cubic forces unexplained, against 3 to 6% in most of our crystals, so the pure crystal's scattering is less sure."], "run_times": ["r²SCAN relaxation of the host in VASP (12 atoms): 1,251 s on 16 vCPUs (Intel Xeon).", "r²SCAN single point of the host's supercell in VASP, 10 runs (72 to 144 atoms): 46 to 474 s each on 32 vCPUs (AMD EPYC, Intel Xeon).", "r²SCAN force constants of the host in VASP, 12 runs (144 atoms): 929 to 2,003 s each on 32 vCPUs (AMD EPYC, Intel Xeon).", "the choice of shaken supercells: 3 s on 4 vCPUs (Intel Xeon).", "r²SCAN forces in a shaken supercell of the host in VASP, 59 runs (36 to 60 atoms): 110 to 1,321 s each on 16 vCPUs (AMD EPYC, Intel Xeon).", "PBEsol relaxation of the host in VASP (12 atoms): 991 s on 16 vCPUs (AMD EPYC).", "PBEsol Born charges of the host in VASP (12 atoms): 89 s on 32 vCPUs (AMD EPYC).", "the fit of the host's anharmonic force constants, 2 runs: 50 to 58 s each on 16 vCPUs (AMD EPYC, Intel Xeon).", "three-phonon and isotope scattering in phono3py, 3 runs: 791 to 1,236 s each on 16 vCPUs (AMD EPYC, Intel Xeon).", "four-phonon scattering in FourPhonon, 12 runs: 25 to 39 s each on 16 vCPUs (AMD EPYC, Intel Xeon).", "three-phonon scattering near Γ, on finer meshes, in phono3py, 45 runs: 389 to 862 s each on 16 vCPUs (AMD EPYC, Intel Xeon).", "the pure crystal's Boltzmann equation in phono3py, 3 runs: 62 to 75 s each on 16 vCPUs (AMD EPYC, Intel Xeon).", "HSE06 single point of the host's supercell in VASP, 20 runs (72 atoms): 217 to 616 s each on 32 vCPUs (AMD EPYC, Intel Xeon).", "r²SCAN relaxation of the host, with the hybrid's change in its forces and stress added, in VASP, 2 runs (12 atoms): 740 to 1,318 s each on 16 vCPUs (AMD EPYC, Intel Xeon).", "HSE06 force constants of the host in VASP, 12 runs (72 atoms): 917 to 1,743 s each on 32 vCPUs (AMD EPYC, Intel Xeon).", "r²SCAN force constants of the host in VASP, 12 runs (72 atoms): 328 to 850 s each on 16 vCPUs (AMD EPYC, Intel Xeon).", "PBEsol single point of the host's supercell in VASP, 3 runs (72 atoms): 32 to 48 s each on 32 vCPUs (AMD EPYC, Intel Xeon).", "PBEsol force constants of the host in VASP, 12 runs (72 atoms): 179 to 941 s each on 16 vCPUs (AMD EPYC, Intel Xeon).", "PBEsol forces in a shaken supercell of the host in VASP, 59 runs (36 to 60 atoms): 59 to 797 s each on 16 vCPUs (AMD EPYC, Intel Xeon)."]}